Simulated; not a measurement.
{"formula": "La3YZr4O14", "space_group": "R-3m", "property": "spin–orbit splittings at the band edges", "method": {"name": "r²SCAN with spin–orbit coupling", "program": "dft", "known_error": "In our tests on 11 semiconductors with no atom heavier than tellurium, r²SCAN's split-off energies were typically 5% under the measured ones (in Carrier and Wei, arXiv:cond-mat/0403409), while its gaps are usually too narrow, and its spin splittings have had only one test against measurement (Sakano et al., arXiv:1205.3005)."}, "notes": ["The bands, and so the gap, were made self-consistent with spin–orbit coupling, with no atom moved.", "The crystal has an inversion, which with time reversal keeps every level twofold, so no band's spins are split.", "The remaining notes are on the crystal's structure and ground state.", "The gap in r²SCAN is typically 20 to 30% too narrow, by our tests."], "structure": {"cell": {"a": 7.594, "c": 18.588}, "sites": [["La", "9d", 0.5, 0, 0.5], ["Y", "3a", 0, 0, 0], ["Zr", "3b", 0, 0, 0.5], ["Zr", "9e", 0.5, 0, 0], ["O", "6c", 0, 0, 0.119], ["O", "18h", 0.1389, 0.8611, 0.4445], ["O", "18h", 0.1402, 0.8598, 0.6933]], "relaxed_in": "r²SCAN", "starting_structure": "a guess, made by putting other elements into another crystal's structure, and relaxing or resizing it with learned potentials"}, "values": {"r²SCAN_gap_without_the_coupling_eV": 4.26, "r²SCAN_gap_with_the_coupling_eV": 4.23, "valence_top_at": "Γ", "conduction_bottom_at": "Γ", "valence_split_off_energy_eV": 0.078, "valence_spin_splitting_meV": 0, "valence_spin_splitting_coefficient_α_eV_Å": 0, "conduction_spin_splitting_meV": 0, "conduction_spin_splitting_coefficient_α_eV_Å": 0}, "ground_state": {"method": "r²SCAN", "program": "dft", "energy_above_hull_meV_per_atom": 16, "magnetic_order": "none"}, "notes_on_the_results": {"notes": ["Without the coupling, the valence edge at Γ has three levels within 54 meV. With it, the second pair of levels there lies 30 meV lower than the first, and the third 106 meV lower. That fits one threefold level which the crystal field has split, with a split-off energy of 78 meV, though the levels' orbitals weren't examined.", "Without the coupling, the conduction edge isn't a threefold level that lies clear of the other bands, so it gets no split-off energy."]}, "run_times": {"this_property": ["r²SCAN+SOC single point with band energies (22 atoms, 3×3×3 k-mesh, with a search for the band edges over many further k-points): 12 s on 16 vCPUs (AMD EPYC)."]}}